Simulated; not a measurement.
{"formula": "MnThBr", "space_group": "P-3m1", "property": "magnetic ground state among collinear orders", "method": {"name": "r²SCAN+rVV10", "program": "dft", "known_error": "On insulators without a U in our tests, it told rightly whether a magnet has a net moment or is an antiferromagnet in 124 of 135, missed measured ordered moments by 0.4 μB on average, and gave an order to 9 of 22 that really have none. Its competing phases and elements may have used any of our builds. Put on one zero, their energies agreed within 0.13 meV per atom in nine of ten, but about one magnetic run in fifty ended in another state."}, "notes": ["The moments are spins alone, and a site's is that within a sphere whose radius is about 0.4 of its atom's shortest bond.", "The values with spin–orbit coupling rest on a further run, with no atom moved and the spins started along c. All the others leave it out.", "Without a U, the gap in r²SCAN+rVV10 of a compound with moments on an open d shell can be several times too narrow."], "caution": "Some of these results are doubtful; see the notes after them.", "structure": {"cell": {"a": 4.183, "c": 10.952}, "sites": [["Mn", "2d", "1/3", "2/3", 0.0127], ["Th", "2c", 0, 0, 0.1809], ["Br", "2d", "1/3", "2/3", 0.6379]], "relaxed_in": "r²SCAN+rVV10", "starting_structure": "a calculated one from the Alexandria database"}, "values": {"magnetic_order": "antiferromagnetic", "kind_of_order_is_decided_in_this_method": true, "net_moment_μB_per_formula_unit": 0.0, "site_moments_μB": {"Mn": [3.04, -3.04], "Th": [0.07, -0.07]}, "with_spin_orbit": {"sizes_of_spin_moments_μB": {"Mn": 3.04}}, "without_it_on_the_same_k_points": {"sizes_of_spin_moments_μB": {"Mn": 3.04}}, "list_of_orders": [{"order": "spins opposed in all of the Mn–Mn pairs at 2.43 Å and none at 10.94 Å", "energy_meV_per_magnetic_atom": -286}, {"order": "the ground state's order (spins opposed in all of the Mn–Mn pairs at 2.43 Å and all at 10.94 Å)", "energy_meV_per_magnetic_atom": -286}, {"order": "spins opposed in 2/3 of the Mn–Mn pairs at 2.43 Å and 2/3 at 10.94 Å", "energy_meV_per_magnetic_atom": -169}, {"order": "spins opposed in 1/3 of the Mn–Mn pairs at 2.43 Å and 2/3 at 10.94 Å", "energy_meV_per_magnetic_atom": -119}, {"order": "parallel spins", "energy_meV_per_magnetic_atom": 0}]}, "ground_state": {"method": "r²SCAN+rVV10", "program": "dft", "energy_above_hull_meV_per_atom": 29}, "notes_on_the_results": {"notes": ["By their coarse meshes of k-points, the list's energies can be several meV off.", "Spins are opposed in all of the Mn–Mn pairs at 2.43 Å. The spins form alternating (011) layers, 1.2 to 2.2 Å apart.", "This is the lowest state found from 27 collinear starts. The list's distances and energies, per Mn, are from rougher runs with fewer k-points, on one structure close to the final one. With the two compared states relaxed and with the full k-points, this state lies 206 meV per Mn below parallel spins. The order that is lowest in the list has no final run to set against this one, so the pattern of the opposed spins is in doubt. The list leaves out further states, from −0.1 up."]}}